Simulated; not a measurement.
{"formula": "Ni2SnAs", "space_group": "Pmmn", "property": "electric field gradients and quadrupole couplings", "method": {"name": "r²SCAN", "program": "our DFT code", "known_error": "In our tests on 74 crystals, 83 quadrupole couplings of various elements lay typically 10% from the measured ones, and within 25% four times in five, though small ones can be far off."}, "notes": ["The gradients are for atoms at rest. Vzz is the tensor's principal value of largest size. A coupling is the size of eQVzz/h, for the isotope's tabulated quadrupole moment Q (Stone, IAEA, INDC(NDS)-0833, 2021).", "Spin–orbit coupling is left out, which can move the gradients at and beside Sn. In our tests it moved some heavy elements' by next to nothing, and Bi's in Bi₂Se₃ by over half.", "The gradient at Ni is less sure than the known error says. In our repeats of gradients over 0.3 × 10²¹ V/m² that passed our other checks, our DFT code's and VASP's sizes differed by over a quarter at 17 of 48 sites of Ni and 12 of 44 of Ir, against 4% of all others."], "caution": "Some of these results are doubtful; see the notes after them.", "values": {"sites": {"Ni": {"Vzz_1e21_V_per_m2": -2.78, "asymmetry": 0.09, "isotope": "61Ni", "quadrupole_coupling_size_MHz": 10.9, "highest_NQR_line_MHz": 5.44}, "Sn": {"Vzz_1e21_V_per_m2": 8.04, "asymmetry": 0.32}, "As": {"Vzz_1e21_V_per_m2": 2.95, "asymmetry": 0.81, "Vzz_axis": "along b", "isotope": "75As", "quadrupole_coupling_size_MHz": 22.2, "highest_NQR_line_MHz": 12.3}}}, "structure": {"origin_choice": 2, "cell": {"a": 3.749, "b": 5.052, "c": 6.507}, "sites": [["Ni", "4e", 0.25, 0.0033, 0.2199], ["Sn", "2a", 0.25, 0.25, 0.5796], ["As", "2b", 0.25, 0.75, 0.9113]], "relaxed_in": "r²SCAN", "starting_structure": "a guess, made by putting other elements into another crystal's structure, and relaxing or resizing it with learned potentials"}, "ground_state": {"method": "r²SCAN", "program": "our DFT code", "energy_above_hull_meV_per_atom": 0, "magnetic_order": "none"}, "notes_on_the_results": {"notes": ["By Löwdin's projections, As's p orbital along the axis of Vzz holds 1.22 electrons, and the two across it 1.25 each on average. These counts move charge from anions to cations, so they compare only between sites with like neighbours, and to about 0.03 electron. In our tests an imbalance of under 0.2 electron followed the gradient poorly.", "At Ni and Sn, a coarser mesh of k-points may change the gradient by up to a quarter, or by 0.04 × 10²¹ V/m² where it is small.", "Where the asymmetry is near 1, Vzz's sign and axis say little."]}, "run_times": {"this_property": ["Our DFT code, r²SCAN single point with electric field gradients, 2 runs (8 atoms): 16 s (1,512 k-points) and 31 s (3,168 k-points) on 16 vCPUs (AMD EPYC).", "Our DFT code, r²SCAN single point (8 atoms, 700 k-points): 38 s on 4 vCPUs (AMD EPYC).", "Together these used 15 vCPU-minutes."]}}